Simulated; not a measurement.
{"formula": "Cs3ReO5", "space_group": "Cmcm", "property": "Seebeck coefficient against doping and temperature", "of": {"carriers": "holes"}, "method": {"name": "Boltzmann equation at a constant relaxation time, on r²SCAN's bands with spin–orbit coupling", "program": "The DFT code and BoltzTraP2 26.3.1", "known_error": "In our only tests with gaps over 1 eV in r²SCAN, on three oxides and TiCoSb, whose gaps reach 2.2 eV, it fell short of all 14 measured coefficients, typically by a third. Our checks add no k-points between the lines that a note describes, so a value can occasionally be off by several times what they show, above all where many bands cross near an edge, as in a supercell."}, "notes": ["Each mass is that of one parabolic band with as many holes and the same conductivity or Seebeck coefficient.", "The values without an axis are for grains of all orientations side by side.", "While one sign of carrier conducts, the coefficient depends on how the relaxation time changes with energy, and not on its length. The second set of values has scattering in proportion to the density of states, which in doped crystals missed measurements by more, nearly always falling short, and sometimes had the wrong sign.", "Doping only moves the Fermi level in the static crystal's bands, which is crude at 10²¹ per cm³. Phonon drag and polarons are left out, and whether the crystal can be so doped or so heated isn't calculated.", "The remaining notes are on the crystal's structure and ground state.", "The gap in r²SCAN is typically 20 to 30% too narrow, by our tests."], "caution": "Some of these results are doubtful; see the notes after them.", "values": {"net_doping_per_cm3": [1e+18, 1e+19, 1e+20, 1e+21], "seebeck_coefficient_microvolt_per_K": {"300 K": [814, 616, 417, 215], "600 K": [831, 633, 434, 231], "900 K": [852, 654, 455, 255]}, "seebeck_coefficient_with_scattering_by_density_of_states_microvolt_per_K": {"300 K": [849, 651, 452, 250], "600 K": [867, 668, 469, 267], "900 K": [883, 685, 486, 285]}, "seebeck_coefficient_by_axis_microvolt_per_K": {"a": {"300 K": [826, 628, 430, 236], "600 K": [894, 696, 497, 300], "900 K": [951, 753, 554, 357]}, "b": {"300 K": [798, 600, 401, 200], "600 K": [834, 636, 437, 236], "900 K": [862, 663, 465, 266]}, "c": {"300 K": [null, null, null, null], "600 K": [null, null, null, null], "900 K": [null, null, null, null]}}, "conductivity_over_relaxation_time_1e18_per_ohm_m_s": {"300 K": [null, null, null, null], "600 K": [null, null, null, null], "900 K": [0.00059, 0.0059, 0.059, 0.57]}, "conductivity_over_relaxation_time_by_axis_1e18_per_ohm_m_s": {"a": {"300 K": [0.00023, 0.0023, 0.023, 0.22], "600 K": [0.00023, 0.0024, 0.024, 0.24], "900 K": [0.00028, 0.0028, 0.028, 0.29]}, "b": {"300 K": [0.0004, 0.004, 0.04, 0.37], "600 K": [0.00029, 0.0029, 0.029, 0.28], "900 K": [0.00025, 0.0025, 0.025, 0.24]}, "c": {"300 K": [null, null, null, null], "600 K": [null, null, null, null], "900 K": [null, null, null, null]}}, "fermi_level_below_the_valence_band_top_eV": {"300 K": [-0.2, -0.14, -0.08, -0.02], "600 K": [-0.44, -0.32, -0.2, -0.07], "900 K": [-0.67, -0.5, -0.32, -0.13]}, "conductivity_mass_in_electron_masses": {"300 K": [null, null, null, null], "600 K": [null, null, null, null], "900 K": [48, 48, 48, 49]}, "seebeck_mass_in_electron_masses": {"300 K": [12, 12, 12, 11], "600 K": [6.8, 6.8, 6.8, 6.2], "900 K": [5.4, 5.4, 5.3, 5.1]}, "highest_power_factor_over_relaxation_time_1e10_W_per_m_K2_s": {"300 K": null, "600 K": null, "900 K": 3.7}, "doping_at_that_power_factor_per_cm3": {"300 K": null, "600 K": null, "900 K": 1e+21}, "seebeck_coefficient_at_that_power_factor_microvolt_per_K": {"300 K": null, "600 K": null, "900 K": 255}, "gap_of_these_bands_eV": 3.03}, "structure": {"cell": {"a": 9.739, "b": 8.764, "c": 9.137}, "sites": [["Cs", "4c", 0, 0.1986, 0.25], ["Cs", "8e", 0.2684, 0, 0], ["Re", "4c", 0, 0.7442, 0.25], ["O", "4c", 0, 0.5395, 0.25], ["O", "8f", 0, 0.1587, 0.5772], ["O", "8g", 0.1901, 0.7498, 0.25]], "relaxed_in": "r²SCAN", "starting_structure": "a calculated one from the Materials Cloud three-dimensional crystals database, as copied in the data set Massive Atomic Diversity"}, "ground_state": {"method": "r²SCAN", "program": "dft", "energy_above_hull_meV_per_atom": 0, "magnetic_order": "none"}, "notes_on_the_results": {"notes": ["The holes are so heavy that they may hop rather than move in bands, which the calculation assumes.", "The bands have a gap of 3.03 eV, against a gap of 3.08 eV without spin–orbit coupling.", "Within 0.3 eV of their top, the valence bands have maxima at Γ (one valley), at the zone-boundary point k = (1, 0, 0.5) (one valley, 0.03 eV lower), at Γ (one valley, 0.16 eV lower) and at the zone-boundary point k = (0, 0, 0.5) (one valley, 0.25 eV lower). Here k is in the reciprocal axes of the conventional cell. Valleys with a barrier of under 15 meV between them count as one. Where two bands cross, the interpolation can make the crossing look like a valley.", "The sums count the calculated bands' states within 1.2 eV of the band edges, with BoltzTraP2's limit on the Fermi function's argument (fd._FD_XMAX) set to 60. For the second set, our script finds the mean squared velocity at each energy in bins of 0.005 meV, on up to eight randomly shifted k-meshes.", "BoltzTraP2 interpolated the bands from 133 k-points that symmetry leaves distinct, and misses further points near the edges by about 1 meV. The crystal's lattice planes lie up to 9.1 Å apart, so each k-point near a band edge was put on a line of 12 across the zone, at right angles to those planes. As a check, the sums were repeated with lines of half as many, and with a Fourier series that is smoother from one line to the next, each time with other random shifts. That changes the given tables of Seebeck coefficients and conductivities by 5% or less, with a coefficient's size taken as at least 86 μV/K and at most 500. Any that it changes by over 5%, or doesn't give, is null, as is an axis's coefficient wherever its conductivity is. So is any mass or power factor that rests on one, or itself changes by over 10%, or whose best doping isn't settled.", "The highest power factor is sought among the dopings of 10¹⁷ to 10²¹ per cm³ that give the coefficient the carriers' own sign, and leave the Fermi level within 0.5 eV of the gap. At 900 K it is still rising at one of those limits."]}, "run_times": {"this_property": ["r²SCAN+SOC single point with band energies, 2 runs (18 atoms, 32 k-points): 27 s (bands at 26 k-points) and 32 s (bands at 40 k-points) on 16 vCPUs (AMD EPYC).", "r²SCAN+SOC single point with band energies (18 atoms, 32 k-points, bands at 105 k-points): 3.1 min on 16 vCPUs (Intel Xeon).", "BoltzTraP2, band interpolation and Boltzmann transport, 3 runs (18 atoms, 14 bands): from 10 s (74 irreducible k-points) to 11 s (133 irreducible k-points) on 4 vCPUs (AMD EPYC), summing to 31 s.", "BoltzTraP2, band interpolation and search for valleys (18 atoms, 14 bands, 34 irreducible k-points): 2 s on 4 vCPUs (AMD EPYC).", "Together these used 68 vCPU-minutes."]}}